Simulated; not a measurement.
{"formula": "La4GeSiN", "space_group": "Cmcm", "property": "electric field gradients and quadrupole couplings", "method": {"name": "r²SCAN", "program": "dft", "known_error": "In our tests on 74 crystals, none a known magnet or with a U, 83 quadrupole couplings lay typically 10% from the measured ones, but small ones can be far off, and in four salts with nearly degenerate d orbitals Fe's Mössbauer splittings were mostly 1.6 to 3 times too large."}, "notes": ["The gradients are for atoms at rest. Vzz is the tensor's principal value of largest size. A coupling is the size of eQVzz/h, for the isotope's tabulated quadrupole moment Q (Stone, IAEA, INDC(NDS)-0833, 2021). A site's number counts its element's sites in the structure's order.", "The gradients are those of the magnetic state, whose order, uneven filling of the orbitals or slight distortion can give a site a gradient or an asymmetry that the structure's symmetry forbids. Where it makes a site's atoms differ, the largest is given. An NQR line leaves out the hyperfine field of that order, which would split it."], "caution": "Some of these results are doubtful; see the notes after them.", "values": {"sites": {"La1": {"Vzz_1e21_V_per_m2": -1.71, "asymmetry": 0.96, "isotope": "139La", "quadrupole_coupling_size_MHz": 8.52, "highest_NQR_line_MHz": 1.64}, "La2": {"Vzz_1e21_V_per_m2": -16.4, "asymmetry": 0.02, "isotope": "139La", "quadrupole_coupling_size_MHz": 81.5, "highest_NQR_line_MHz": 17.5}, "La3": {"Vzz_1e21_V_per_m2": -29.9, "asymmetry": 0.17, "isotope": "139La", "quadrupole_coupling_size_MHz": 149, "highest_NQR_line_MHz": 31.8}, "Ge": {"Vzz_1e21_V_per_m2": -5.42, "asymmetry": 0.27, "isotope": "73Ge", "quadrupole_coupling_size_MHz": 25.7, "highest_NQR_line_MHz": 4.26}, "Si": {"Vzz_1e21_V_per_m2": -2.56, "asymmetry": 0.26}, "N": {"Vzz_1e21_V_per_m2": 3.68, "asymmetry": 0.02, "Vzz_axis": "along b (towards a neighbouring La)", "isotope": "14N", "quadrupole_coupling_size_MHz": 1.82, "highest_NQR_line_MHz": 1.37}}}, "structure": {"cell": {"a": 6.875, "b": 16.37, "c": 6.882}, "sites": [["La", "4c", 0, 0.0703, 0.25], ["La", "4c", 0, 0.4229, 0.25], ["La", "8d", 0.25, 0.25, 0], ["Ge", "4c", 0, 0.6142, 0.25], ["Si", "4c", 0, 0.8866, 0.25], ["N", "4c", 0, 0.2712, 0.25]], "relaxed_in": "r²SCAN", "starting_structure": "a calculated one from the Alexandria database"}, "ground_state": {"method": "r²SCAN", "program": "dft", "energy_above_hull_meV_per_atom": 62, "magnetic_order": "ferromagnetic", "kind_of_order_is_decided_in_this_method": false}, "notes_on_the_results": {"notes": ["By Löwdin's projections, N's p orbital along the axis of Vzz holds 1.30 electrons, and the two across it 1.39 each on average. These counts move charge from anions to cations, so they compare only between sites with like neighbours, and to about 0.03 electron. In our tests an imbalance of under 0.2 electron followed the gradient poorly.", "At La1, La2, La3, Ge and Si, a coarser mesh of k-points may change the gradient by up to a quarter, or by 0.04 × 10²¹ V/m² where it is small.", "Where the asymmetry is near 1, Vzz's sign and axis say little.", "The remaining notes are on the crystal's structure and ground state.", "The magnetic order is undecided, since a rougher run with opposed spins, which are slight within the atomic spheres, ended near or below parallel spins and wasn't followed up. DFT often gives a metal weak moments that the real one lacks, so this one's may not be real."]}, "run_times": {"this_property": ["r²SCAN single point with electric field gradients, 2 runs (14 atoms, spin-polarised): 45 s (216 k-points) and 77 s (480 k-points) on 16 vCPUs (AMD EPYC).", "r²SCAN single point (14 atoms, 216 k-points, spin-polarised): 63 s on 16 vCPUs (AMD EPYC).", "Together these used 49 vCPU-minutes."]}}